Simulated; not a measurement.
{"formula": "Mg2Cd3TeS4", "space_group": "I-4m2", "property": "point defect", "of": {"defect": "Mg vacancy"}, "method": {"name": "HSE06 supercell at one k-point, with the atoms held where r²SCAN+rVV10 left them after a search in PBEsol, and corrected for its size", "program": "VASP 6.6.1, with our DFT code for the band gap and the permittivities, and pydefect 0.10.1 for the correction", "known_error": "This sort of defect wasn't checked systematically, but donors' levels deeper than 0.1 eV were 0.3 eV from measured ones on average, and anion vacancies' 0.5 eV; it binds localised holes less deeply than our study in r²SCAN, by up to 2 eV in the widest gaps."}, "notes": ["Charges from +2 to −2 were calculated, in a supercell of 90 atoms whose images lie 12.6 Å apart. There, at one mean-value k-point, away from Γ, VASP relaxed 25 defect structures with PBEsol, and then, with r²SCAN+rVV10, the best at each charge that the defect held. A relaxation stops, often at its first step in the second functional, once it is predicted to gain under 4 meV more in the first or 8 meV in the second, and that gain is counted. One that runs out of steps may have up to 50 meV left. The size correction (after Kumagai and Oba) uses a static permittivity of 8.2 to 8.3 by axis.", "The remaining notes are on the crystal's structure and ground state.", "The gap in r²SCAN+rVV10 is typically 20 to 30% too narrow, by our tests."], "caution": "Some of these results are doubtful; see the notes after them.", "structure": {"cell": {"a": 4.211, "c": 28.906}, "sites": [["Mg", "4e", 0, 0, 0.4066], ["Cd", "2a", 0, 0, 0], ["Cd", "4e", 0, 0, 0.1875], ["Te", "2c", 0, 0.5, 0.25], ["S", "4f", 0, 0.5, 0.0495], ["S", "4f", 0, 0.5, 0.6375]], "relaxed_in": "r²SCAN+rVV10", "starting_structure": "a calculated one, made by putting other elements into a structure from the Materials Project or the Crystallography Open Database and relaxing it with the learned potential PET-OMat"}, "values": {"stable_charges": null, "transition_levels": null}, "ground_state": {"method": "r²SCAN+rVV10", "program": "our DFT code", "energy_above_hull_meV_per_atom": 51, "magnetic_order": "none"}, "notes_on_the_results": {"notes": ["VASP then ran HSE06 on three of the defect's structures and on the perfect cell, with the atoms held. Those are the states that were stable in r²SCAN or might become so, and the hybrid hasn't tested any other charge. The valence-band top is the perfect cell's highest level, moved by r²SCAN's step from its k-point to the true top, and the gap of 1.8 eV is HSE06's by our DFT code. These values leave out spin–orbit coupling, which narrows the ground state's gap by 0.09 eV.", "Its levels in HSE06 aren't settled, since not every run finished soundly.", "Counting from the valence-band top, the study from r²SCAN+rVV10's energies, in the same gap, has (0/−1) not settled; (−1/−2) at 0.54 eV. That study's energy at a charge of −1 isn't plain r²SCAN's, whose self-interaction tends to spread a carrier. The trapped hole's energy is taken from its orbital, as calculated in the same structure without that carrier.", "These further numbers aren't settled. By HSE06's own states, at 0 and −2, (0/−2) lies 0.29 eV above the valence-band top."]}, "run_times": {"this_property": ["Our DFT code, r²SCAN single point, 2 runs (10 atoms): 8 s (49 k-points) and 33 s (243 k-points) on 4 vCPUs (Intel Xeon).", "Our DFT code, r²SCAN single point with band energies, 2 runs (10 atoms, 49 k-points): 5 s (bands at 8 k-points) and 15 s (bands at 34 k-points) on 4 vCPUs (AMD EPYC).", "Our DFT code, HSE06 single point with band energies (10 atoms, 81 k-points, bands at 1 k-point): 97 s on 16 vCPUs (AMD EPYC).", "Our DFT code, r²SCAN single point with band energies (10 atoms, 81 k-points, bands at 4 k-points): 11 s on 4 vCPUs (AMD EPYC).", "Our DFT code, r²SCAN DFPT Γ-point phonons, permittivity and Born charges with their ground state (10 atoms, 81 k-points, 200-point k-mesh for the density and further k-points of its own for the field's response): 67 s on 16 vCPUs (AMD EPYC).", "pydefect, finite-size charge corrections, 27 runs: 2 to 6 s each on 4 vCPUs (AMD EPYC), summing to 77 s.", "Its runs, timed or not, include those on the perfect crystal, and the semilocal search for the defect's structures."]}}